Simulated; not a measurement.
{"material": "amorphous Al₂Be₂O₅ on 4H-SiC", "family": "amorphous insulators on GaN and silicon carbide", "design": {"channel": "4H-SiC", "host": "Al", "guest": "Be", "share": 0.5, "nitrogen": 0}, "what": "one cell of amorphous Al₂Be₂O₅", "formula": "Al30Be30O75", "method": "Quenched from the melt with the learned potential PET-MAD, which also gave the vibrations, and relaxed with its cell in r²SCAN (our DFT code). The gap with vibrations is from one snapshot, so its difference from the gap at rest is noisy. A gap is at Γ. It passes over one filled level for every 20 anions, and up to as many empty ones that are spread over fewer than ten atoms. The optical permittivity is from r²SCAN in VASP.", "check_against_measurements": {"summary": "Barriers for holes were compared with 18 photoemission values from three groups, mostly of simple oxides on GaN. A change of insulator within one group's values was 0.63 eV off, against 1.03 eV for predicting no change, but among the metal oxides alone it was hardly better than predicting no change. Barriers for electrons failed the same check (1.6 eV off, no better than no change), and oxynitrides, the interface's own dipole and the other properties are unchecked.", "properties": {"barrier for holes": {"bar": "missed, with an error in a change of 0.63 eV, where 0.5 was allowed and predicting no change gives 1.03", "least_change_taken_as_resolved": "0.65 eV"}}, "failed": {"barrier for electrons": "an error in a change of 1.63 eV, against a bar of 0.50 and 1.60 for predicting no change"}}, "known_limit": "Against 12 measured cases on GaN and SiC, ten of this method's conduction edges were within about 0.8 eV, as often high as low. MgO's was about 3 eV too low, and that of an oxide of Al and Ti 1.5 eV too high. So a change in the barrier for electrons between insulators was no better than predicting none.", "caveats": ["By our own rule, a cell is partly crystallised if its cations' strongest Bragg peak is over half a perfect crystal's. Glassy ones have 0.15 to 0.4 of it, and some lie between.", "The hybrid's gaps of these glasses can miss those of real films by about 2 eV either way. Silica's is 9.9 eV against a measured 8.9 (Afanas'ev and Stesmans, 2000), and MgO's barriers on GaN are 2.3 eV for holes and 0.1 for electrons, against a measured 1.2 and 2.8 (Supardan and colleagues, 2019)."], "quench_ps": 13.8, "partly_crystallised": false, "density_g_cm3": 2.61, "optical_permittivity_zz": 2.565, "gap_ev": {"r2scan": 4.642, "hse06": 5.745, "dielectric_dependent_pbe0": 7.892, "dielectric_dependent_pbe0_with_vibrations": 7.649}, "cations": {"Al": {"anions_around": 4.2, "median_bond_angstrom": 1.786}, "Be": {"anions_around": 3.567, "median_bond_angstrom": 1.606}}, "largest_force_left_ev_angstrom": 0.054, "structure_from_learned_potential": {"lattice_angstrom": [[11.37, 0.0, 0.0], [0.0, 11.37, 0.0], [0.0, 0.0, 11.37]], "sites_fractional": [["Al", 0.7933, 0.4762, 0.9646], ["Be", 0.1851, 0.8462, 0.6758], ["Al", 0.3174, 0.0699, 0.9375], ["O", 0.4719, 0.2534, 0.6107], ["Al", 0.4009, 0.265, 0.7517], ["Be", 0.2036, 0.6966, 0.2146], ["Al", 0.3671, 0.4776, 0.8532], ["Be", 0.4408, 0.7286, 0.1011], ["O", 0.8543, 0.5694, 0.6531], ["O", 0.1794, 0.8019, 0.8104], ["Be", 0.6055, 0.02, 0.5408], ["Be", 0.7191, 0.2659, 0.9252], ["Be", 0.9596, 0.6837, 0.8756], ["O", 0.4736, 0.5969, 0.3839], ["O", 0.5542, 0.9081, 0.5923], ["Al", 0.0143, 0.075, 0.7093], ["Be", 0.7885, 0.3235, 0.7471], ["O", 0.2953, 0.5227, 0.4887], ["Al", 0.4224, 0.8413, 0.5373], ["Al", 0.7711, 0.4643, 0.5701], ["O", 0.3395, 0.1235, 0.789], ["O", 0.1659, 0.0258, 0.9686], ["O", 0.4604, 0.6825, 0.6047], ["O", 0.304, 0.384, 0.7297], ["O", 0.0869, 0.4457, 0.6102], ["Al", 0.6049, 0.8451, 0.7265], ["Be", 0.6789, 0.7987, 0.066], ["O", 0.5423, 0.0295, 0.1653], ["O", 0.612, 0.058, 0.4123], ["O", 0.1419, 0.989, 0.7194], ["Be", 0.7085, 0.1381, 0.3627], ["Al", 0.8412, 0.8845, 0.863], ["O", 0.194, 0.8873, 0.3461], ["Be", 0.328, 0.8318, 0.3344], ["O", 0.9863, 0.2633, 0.4918], ["O", 0.7194, 0.4118, 0.8373], ["O", 0.3366, 0.7417, 0.2264], ["Be", 0.9367, 0.1265, 0.4723], ["Al", 0.8796, 0.2589, 0.1308], ["O", 0.0111, 0.4466, 0.1086], ["O", 0.0572, 0.606, 0.8055], ["O", 0.8478, 0.443, 0.4388], ["Be", 0.8032, 0.684, 0.701], ["Be", 0.6146, 0.5968, 0.1023], ["O", 0.3998, 0.1567, 0.3242], ["Al", 0.7993, 0.7273, 0.2533], ["Al", 0.2818, 0.0388, 0.6687], ["O", 0.8921, 0.0776, 0.6151], ["O", 0.7097, 0.6871, 0.1355], ["Be", 0.3964, 0.4757, 0.3867], ["Al", 0.1884, 0.5137, 0.3607], ["O", 0.648, 0.5235, 0.9966], ["O", 0.7204, 0.9434, 0.7772], ["O", 0.0743, 0.0787, 0.4235], ["Al", 0.766, 0.0831, 0.714], ["Al", 0.3218, 0.1946, 0.1884], ["Al", 0.5505, 0.3443, 0.2691], ["O", 0.1107, 0.7811, 0.584], ["Al", 0.1011, 0.0752, 0.1054], ["Be", 0.4169, 0.8186, 0.9197], ["Al", 0.0928, 0.9113, 0.8758], ["O", 0.8141, 0.8801, 0.234], ["Al", 0.8681, 0.0209, 0.241], ["O", 0.6603, 0.4549, 0.2934], ["O", 0.6748, 0.7148, 0.6824], ["O", 0.3144, 0.4918, 0.0041], ["Al", 0.0078, 0.5948, 0.0878], ["O", 0.9018, 0.588, 0.9663], ["O", 0.546, 0.8216, 0.0656], ["Al", 0.1627, 0.7715, 0.446], ["O", 0.2091, 0.0822, 0.2158], ["O", 0.6092, 0.2141, 0.0014], ["Al", 0.0903, 0.3488, 0.188], ["Al", 0.9863, 0.5087, 0.7091], ["O", 0.7848, 0.8675, 0.0074], ["Be", 0.2721, 0.622, 0.0204], ["Al", 0.3825, 0.2356, 0.4719], ["O", 0.0815, 0.4077, 0.3349], ["O", 0.8395, 0.0989, 0.3721], ["O", 0.7148, 0.3298, 0.624], ["Be", 0.5885, 0.6309, 0.6219], ["O", 0.6444, 0.2198, 0.2667], ["O", 0.9546, 0.9936, 0.8336], ["O", 0.6365, 0.5356, 0.54], ["O", 0.2997, 0.6085, 0.7823], ["Be", 0.4982, 0.9453, 0.0635], ["O", 0.81, 0.3304, 0.0177], ["O", 0.3542, 0.7255, 0.9945], ["O", 0.4103, 0.9529, 0.9613], ["O", 0.4335, 0.9081, 0.3823], ["O", 0.2389, 0.3228, 0.1681], ["O", 0.0287, 0.2122, 0.1261], ["Be", 0.3857, 0.6357, 0.496], ["Al", 0.6469, 0.1414, 0.1292], ["O", 0.3192, 0.7484, 0.4565], ["O", 0.2427, 0.3118, 0.4886], ["Be", 0.4095, 0.6207, 0.2562], ["Be", 0.4762, 0.2706, 0.0093], ["Be", 0.6115, 0.2452, 0.6147], ["O", 0.3678, 0.1708, 0.0399], ["O", 0.4525, 0.3322, 0.8826], ["O", 0.461, 0.3576, 0.3965], ["Be", 0.1793, 0.6682, 0.7939], ["Be", 0.1592, 0.0157, 0.3349], ["O", 0.7729, 0.1979, 0.8155], ["O", 0.4855, 0.7889, 0.8074], ["O", 0.9933, 0.9752, 0.1527], ["O", 0.9382, 0.7056, 0.1769], ["O", 0.1573, 0.6466, 0.0971], ["O", 0.2893, 0.1149, 0.5368], ["Be", 0.9564, 0.3608, 0.3937], ["O", 0.0934, 0.2025, 0.6652], ["Be", 0.3351, 0.4233, 0.1311], ["Be", 0.0102, 0.3139, 0.6274], ["O", 0.6479, 0.1148, 0.6231], ["Al", 0.1418, 0.191, 0.5113], ["Al", 0.9191, 0.8428, 0.0965], ["O", 0.5047, 0.5458, 0.801], ["O", 0.4933, 0.6106, 0.1526], ["Be", 0.604, 0.4867, 0.8708], ["O", 0.9209, 0.3646, 0.7213], ["O", 0.8712, 0.7515, 0.7932], ["Al", 0.4943, 0.0311, 0.317], ["O", 0.0015, 0.8116, 0.9635], ["Al", 0.6296, 0.577, 0.3911], ["O", 0.3171, 0.5048, 0.2658], ["Al", 0.2361, 0.4247, 0.5988], ["Be", 0.7873, 0.4097, 0.3235], ["O", 0.4592, 0.3408, 0.143], ["O", 0.1399, 0.6582, 0.3373], ["O", 0.3201, 0.895, 0.639], ["O", 0.8009, 0.1178, 0.1358], ["O", 0.8762, 0.3252, 0.2687], ["O", 0.7368, 0.6799, 0.3782], ["Be", 0.4307, 0.6638, 0.7571]]}, "structure_after_r2scan": {"lattice_angstrom": [[11.319, -0.268, 0.169], [-0.268, 11.585, -0.054], [0.169, -0.054, 11.07]], "sites_fractional": [["Al", 0.7857, 0.4728, 0.9615], ["Be", 0.1922, 0.8516, 0.6759], ["Al", 0.323, 0.0697, 0.9385], ["O", 0.4769, 0.2549, 0.607], ["Al", 0.4068, 0.2711, 0.7521], ["Be", 0.2033, 0.6949, 0.2147], ["Al", 0.3671, 0.4854, 0.8461], ["Be", 0.4418, 0.731, 0.0966], ["O", 0.8522, 0.5621, 0.6632], ["O", 0.1928, 0.8083, 0.8135], ["Be", 0.6066, 0.0194, 0.5404], ["Be", 0.7192, 0.2673, 0.9224], ["Be", 0.9594, 0.6871, 0.8774], ["O", 0.4764, 0.5986, 0.3816], ["O", 0.5686, 0.8982, 0.5807], ["Al", 0.0149, 0.0694, 0.7096], ["Be", 0.791, 0.3144, 0.7452], ["O", 0.2942, 0.5242, 0.4907], ["Al", 0.4283, 0.8418, 0.5337], ["Al", 0.7681, 0.4606, 0.574], ["O", 0.3459, 0.1285, 0.7884], ["O", 0.1685, 0.028, 0.9682], ["O", 0.4608, 0.682, 0.6043], ["O", 0.3076, 0.3824, 0.7318], ["O", 0.0888, 0.4442, 0.6143], ["Al", 0.6092, 0.8356, 0.7189], ["Be", 0.6792, 0.801, 0.0745], ["O", 0.5401, 0.0334, 0.1625], ["O", 0.6053, 0.0738, 0.4152], ["O", 0.1443, 0.989, 0.7163], ["Be", 0.7081, 0.1496, 0.3603], ["Al", 0.8395, 0.8816, 0.8597], ["O", 0.1948, 0.8861, 0.3472], ["Be", 0.3294, 0.8336, 0.3327], ["O", 0.9849, 0.2602, 0.4941], ["O", 0.7128, 0.3958, 0.8365], ["O", 0.3379, 0.7413, 0.2255], ["Be", 0.933, 0.1229, 0.4734], ["Al", 0.8798, 0.2603, 0.1284], ["O", 0.0143, 0.4475, 0.1079], ["O", 0.0578, 0.612, 0.8058], ["O", 0.854, 0.4453, 0.4422], ["Be", 0.8024, 0.6778, 0.705], ["Be", 0.6105, 0.5969, 0.0954], ["O", 0.4, 0.163, 0.3202], ["Al", 0.7957, 0.7252, 0.2588], ["Al", 0.2864, 0.0443, 0.6646], ["O", 0.8907, 0.071, 0.6166], ["O", 0.7046, 0.6868, 0.1383], ["Be", 0.3945, 0.4786, 0.3836], ["Al", 0.1859, 0.5149, 0.3646], ["O", 0.641, 0.518, 0.9907], ["O", 0.7215, 0.9367, 0.776], ["O", 0.0703, 0.0753, 0.4274], ["Al", 0.7627, 0.0781, 0.7169], ["Al", 0.319, 0.1982, 0.188], ["Al", 0.5552, 0.3501, 0.2652], ["O", 0.1137, 0.7789, 0.5922], ["Al", 0.0977, 0.0808, 0.1045], ["Be", 0.4009, 0.8231, 0.9107], ["Al", 0.0964, 0.911, 0.8765], ["O", 0.8104, 0.8759, 0.238], ["Al", 0.8581, 0.0194, 0.2372], ["O", 0.6673, 0.4589, 0.2968], ["O", 0.6741, 0.7043, 0.691], ["O", 0.3149, 0.4931, 0.0002], ["Al", 0.0044, 0.5931, 0.0888], ["O", 0.8976, 0.5845, 0.967], ["O", 0.5482, 0.8265, 0.0716], ["Al", 0.1631, 0.7693, 0.4486], ["O", 0.2044, 0.0856, 0.2169], ["O", 0.6063, 0.2157, 0.9968], ["Al", 0.0936, 0.3518, 0.1828], ["Al", 0.9859, 0.5075, 0.7142], ["O", 0.7887, 0.8643, 0.0094], ["Be", 0.2718, 0.6197, 0.0181], ["Al", 0.3833, 0.2414, 0.4694], ["O", 0.0827, 0.4047, 0.3356], ["O", 0.8343, 0.1003, 0.3708], ["O", 0.7216, 0.3186, 0.6182], ["Be", 0.578, 0.6058, 0.6534], ["O", 0.6436, 0.2273, 0.2628], ["O", 0.9585, 0.9879, 0.8382], ["O", 0.631, 0.5231, 0.552], ["O", 0.2976, 0.6094, 0.7791], ["Be", 0.4988, 0.9438, 0.063], ["O", 0.8073, 0.3332, 0.0204], ["O", 0.3541, 0.7247, 0.9908], ["O", 0.4072, 0.952, 0.9632], ["O", 0.4331, 0.914, 0.3801], ["O", 0.2419, 0.3231, 0.1649], ["O", 0.0286, 0.2154, 0.1209], ["Be", 0.3861, 0.6376, 0.4952], ["Al", 0.6455, 0.1456, 0.1245], ["O", 0.3209, 0.748, 0.4568], ["O", 0.2439, 0.3125, 0.49], ["Be", 0.4099, 0.6234, 0.2537], ["Be", 0.4813, 0.2777, 0.0093], ["Be", 0.6139, 0.236, 0.614], ["O", 0.3719, 0.1763, 0.037], ["O", 0.4695, 0.3482, 0.8787], ["O", 0.4589, 0.3655, 0.3929], ["Be", 0.181, 0.675, 0.793], ["Be", 0.1561, 0.0118, 0.3367], ["O", 0.7776, 0.1925, 0.8177], ["O", 0.4793, 0.7932, 0.8011], ["O", 0.9881, 0.9786, 0.151], ["O", 0.9359, 0.7048, 0.1797], ["O", 0.1565, 0.6449, 0.0957], ["O", 0.2869, 0.12, 0.5322], ["Be", 0.9555, 0.3569, 0.3961], ["O", 0.0902, 0.2017, 0.6699], ["Be", 0.3401, 0.4272, 0.1292], ["Be", 0.0097, 0.3113, 0.6331], ["O", 0.6396, 0.1083, 0.6354], ["Al", 0.14, 0.1911, 0.5113], ["Al", 0.9208, 0.8402, 0.0984], ["O", 0.5105, 0.5461, 0.7823], ["O", 0.487, 0.6127, 0.1415], ["Be", 0.5889, 0.4614, 0.8675], ["O", 0.9222, 0.3636, 0.73], ["O", 0.8749, 0.7515, 0.792], ["Al", 0.4898, 0.0404, 0.317], ["O", 0.0079, 0.8064, 0.9656], ["Al", 0.6293, 0.5742, 0.403], ["O", 0.3153, 0.5073, 0.2642], ["Al", 0.2369, 0.4236, 0.6019], ["Be", 0.7928, 0.4139, 0.3246], ["O", 0.4645, 0.3513, 0.1384], ["O", 0.1387, 0.6547, 0.3412], ["O", 0.3277, 0.9052, 0.6347], ["O", 0.7975, 0.1176, 0.1317], ["O", 0.8734, 0.3223, 0.2719], ["O", 0.7389, 0.6784, 0.3919], ["Be", 0.4227, 0.6745, 0.7477]]}, "run_times": ["r²SCAN and HSE06 on the channel's crystal in our DFT code (8 atoms): 8 s on 16 vCPUs (Intel Xeon).", "melt, quench and vibrations of the glass with PET-MAD, 6 runs (135 atoms): 2,128 to 3,064 s each on 4 vCPUs (AMD EPYC).", "r²SCAN relaxation of the glass in our DFT code, 6 runs (135 atoms): 170 to 282 s each on 16 vCPUs (AMD EPYC, Intel Xeon).", "levels of the glass in our DFT code, once with HSE06 and twice with dielectric-dependent PBE0, 6 runs (135 atoms): 142 to 281 s each on 16 vCPUs (AMD EPYC, Intel Xeon).", "melt and quench of the insulator on the channel with PET-MAD, 10 runs (306 atoms): 1,136 to 3,053 s each on 16 vCPUs (AMD EPYC, Intel Xeon).", "r²SCAN relaxation of the stack in our DFT code, 10 runs (402 atoms): 158 to 465 s each on 16 vCPUs (Intel Xeon)."]}